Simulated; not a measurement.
{"formula": "Y2Ni3IrGa4", "space_group": "P-4m2", "property": "Mössbauer parameters", "of": {"nucleus": "193Ir"}, "method": {"name": "r²SCAN", "program": "dft", "known_error": "These runs use's own PAW data, which differ from the ground state's."}, "notes": ["Spin–orbit coupling is left out, which can move the gradients at and beside Ir. In our tests it moved some heavy elements' by next to nothing, and Bi's in Bi₂Se₃ by over half.", "The line was fitted to shifts from −2.26 to +0.26 mm/s, so one outside that range may be further off."], "structure": {"cell": {"a": 4.071, "c": 9.878}, "sites": [["Y", "2g", 0, 0.5, 0.2508], ["Ni", "1a", 0, 0, 0], ["Ni", "2g", 0, 0.5, 0.6277], ["Ir", "1b", 0.5, 0.5, 0], ["Ga", "1c", 0.5, 0.5, 0.5], ["Ga", "1d", 0, 0, 0.5], ["Ga", "2g", 0, 0.5, 0.8635]], "relaxed_in": "r²SCAN", "starting_structure": "a calculated one from the Alexandria database"}, "values": {"sites": {"Ir": {"isomer_shift_mm_per_s": 0.29, "quadrupole_splitting_mm_per_s": 0.99, "Vzz_1e21_V_per_m2": 6.43, "asymmetry": 0, "Vzz_axis": "along c"}}}, "ground_state": {"method": "r²SCAN", "program": "dft", "energy_above_hull_meV_per_atom": 19, "magnetic_order": "none"}, "notes_on_the_results": {"notes": ["The parameters are for atoms at rest. Velocities are for the γ ray of 73 keV. The splitting has the sign of eQVzz, for the ground level's tabulated quadrupole moment Q of +751 mb (Stone, IAEA, INDC(NDS)-0833, 2021).", "By Löwdin's projections in the DFT code, Ir's d orbitals hold 8.12 electrons, and dxy + dx²−y² − (dxz + dyz)/2 − dz² is −0.07, with z along the axis of Vzz. These counts move charge from anions to cations, so they compare only between sites with like neighbours, and to about 0.03 electron. A positive imbalance makes Vzz more positive, but uneven p orbitals, which aren't counted, often outweigh it.", "The isomer shift is against Ir metal, from the density at the nucleus by a straight line that is fitted to the measured shifts of 7 sites. So few sites make the known error itself unsure, and five of them are complex ions, which we calculated in salts of our own choice."]}, "run_times": {"this_property": ["r²SCAN single point with electric field gradients (10 atoms, 2,352 k-points): 3.6 min on 4 vCPUs (Intel Xeon).", "r²SCAN single point with electric field gradients on a coarser k-mesh as a check (10 atoms, 1,152 k-points): 37 s on 4 vCPUs (Intel Xeon).", "r²SCAN single point (10 atoms, 576 k-points): 60 s on 4 vCPUs (AMD EPYC).", "Together these used 21 vCPU-minutes."]}}